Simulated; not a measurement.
{"title": "Selective deposition: a molecule's loss from a full layer of SiMe₂(nOct)(NMe₂) [(dimethylamino)dimethyl(octyl)silane] on amorphous HfO₂ with 6.7 OH per nm², by heat", "notation": "A star marks what is bound to the surface. Where an atom or a bond is called the face's, it may be the layer's.", "scope": "Only a few sorts of loss were searched, and “the by-product” is whatever leaves the layer. The molecule's going back as it came isn't among them. A step that takes a proton of the face's was tried only for a molecule with one nearby. No other isomer of what leaves was searched.", "series": [{"series": "Selective deposition: a molecule's loss from a layer of SiMe₂(nOct)(NMe₂) [(dimethylamino)dimethyl(octyl)silane] on each surface, by heat", "what_changes": "the surface"}, {"series": "Selective deposition: a molecule's loss from a layer of each inhibitor on amorphous HfO₂ with 6.7 OH per nm², by heat", "what_changes": "the inhibitor"}], "method": {"slab": "The slab was cut from a glass that the learned potential PET-MAD-S 1.6 quenched from the melt, and that r²SCAN+rVV10 relaxed to zero stress. Its lower part is held, and carries three split water molecules. That potential placed the water, and annealed the slab, and r²SCAN+rVV10 then chose among several forms. It carries a layer of SiC₁₀H₂₃ from SiMe₂(nOct)(NMe₂), held by Si–O bonds, in place of some of the face's H (SiMe₂(nOct)(NMe₂) + H* → SiC₁₀H₂₃* + C₂H₇N), with 3 in the cell, or 2.5 per nm². Learned potentials proposed that packing, and it's full by our own criterion. For each sort of loss up to three molecules were tried, from the half that the potential finds better held (or the nearest pairs, for a disulfide), and the easiest is given. A weaker one may go sooner, and the last ones later. For this record DFT relaxed all but the 49 held atoms of the slab's 204 (Hf₂₈Si₃C₃₀H₈₀O₆₃), in a periodic cell of 11.05 by 10.82 Å at 92° (1.19 nm²) that is 40 Å high.", "dft": "Plane-wave PAW DFT, with a cutoff of 540 eV (around which the plane waves fade out), the Γ point alone, Gaussian smearing of 0.01 eV and a dipole correction. Each gas is one molecule in a box, at the same cutoff. Structures were converged on r²SCAN+rVV10's own forces, to 0.03 eV/Å unless a doubt says otherwise, by our optimiser, in which a learned potential only chooses the next point. Each energy is then a single point with a search for lower electronic states, magnetic ones included. The values in HSE06-D3(BJ), optB88-vdW, rev-vdW-DF2 and ωB97M-V are such single points on r²SCAN+rVV10's structures, and not those methods' own minima or saddles.", "search_for_reactions": "The sorts of reaction were chosen by rule, from the molecule's groups and the face's sites. Each was searched with the potential PET-MAD (PET-MAD-S 1.6, learned from r²SCAN without spin), with D3(BJ) added, from many conformers at a few sites of each kind, by climbing from half-made bonds and by driving them. DFT followed the likeliest paths of the likeliest sorts, going by their tops and by how firmly their products are held. A product is its own path's, and a lower one may lie at another site. A saddle has a negative curvature in DFT, and was followed down on both sides. No barrier was searched for between the layer and a path's own start. A lower path, or another reaction altogether, may exist.", "warnings": "The optimiser's points go through the program's interface for dynamics, which can warn of a trajectory's energy whenever the search jumps to an unrelated structure. A real change of electronic state at a given structure shows against its single point, and is then listed as a doubt.", "states": "All of these are r²SCAN+rVV10's, unless a key names another method. An atom's number is its place in the cell, and a bonded neighbour is any atom within about 1.3 times the sum of the covalent radii, which at a saddle can be a mere contact. Energies count from the surface before the step, with any arriving gas far away. An imaginary wavenumber is from DFT's curvature along a direction that the optimiser's model gave, so its size is a lower limit. A slab's gap and edges are those of the whole thin slab at its k-points, surface states and underside included, so they aren't the material's own. Where a molecule has no bound empty level, its LUMO is a state of its box. The dipole is the whole cell's, and is positive where its positive end is on top. Lists of vibrations hold the other atoms still, and so can give a smaller imaginary one. Positions are those of the molecule and the atoms that hold it, with the vacuum along +z."}, "known_errors": ["This method's transition states missed our check against measurements: r²SCAN+rVV10 put 18 of 19, mostly of small molecules on silicon and metals, lower against the gas than experiments do, and was off by 0.38 eV on average (76% of their mean size, or 3.7 decades in a rate at 250 °C), and rev-vdW-DF2 by 0.30 eV (59%). A second check judged r²SCAN+rVV10's mean errors by pass marks that we fixed beforehand. Its measurements are mostly of small molecules, and its desorptions mostly of weakly bound ones, near 200 K. The 55 free-energy barriers to desorption from metals were 22% off, mostly too high, which passes, but is no better than guessing one value for all (rev-vdW-DF2 was 30% off, mostly too low, and misses). Without Au and Ag r²SCAN+rVV10's error is 32%, which would miss. The 31 on bare oxides and graphite were 18% off, which passes (rev-vdW-DF2 was 29% off, and misses). The 20 prefactors of desorption were 1.5 decades off, mostly too high, which only just passes, but is no better than guessing one value for all. The 16 free-energy barriers to a first reaction on metals were 26% off, mostly too low, which misses (rev-vdW-DF2 was 26% off, mostly too low, and misses). The 14 free-energy barriers to a layer's decomposition on metals were 51% off, mostly too high, which misses, and is no better than guessing one value for all (rev-vdW-DF2 was 50% off, and misses). The worst was four times too high, in a perfect layer that left its fragments no free site, and 3 more layers gave no value. The 10 chances that a precursor reacts at a collision were 4.2 decades off, too high in 8, which misses, and is no better than guessing one value for all (rev-vdW-DF2 was 4.0 decades off, too high in 8, and misses). About half of those references are our estimates from the dose that saturates a face, whereas the calculation is for its best site. The 12 chances that H₂ or CH₄ reacts at a collision with a metal were 1.6 decades off, too high in 12, which passes (rev-vdW-DF2 was 1.0 decades off, too high in 10, and passes). The 43 full layers' densities were 27% off, which misses. On metals the outcome was right for 42 of 43 molecules that react on heating, and 18 of 27 that leave whole, which misses. Another 5 of its slowest cases hadn't ended. No rate was checked for a precursor of Mo, Ru or Hf, on a native oxide, or for any precursor on a layer.", "Outside the rates, energies are electronic ones, extrapolated to no smearing, with no zero-point, thermal or entropy terms and no spin–orbit coupling. They hold for this slab and coverage, and the slab's size wasn't varied for this case.", "The layer is one small, perfect patch, and its neighbours' rearranging adds noise to every energy. A molecule beside a gap, a step or an earlier loss may go much sooner. One that has made further bonds to the face or to its neighbours, which this layer leaves out, may go much later.", "These are calculated steps on ideal slabs, and no forecast of whether or where a film grows, even where the methods agree. A rule that we built on such steps called 22 of 50 published cases of selective deposition rightly (44%), where always saying “no selectivity” gets 25."], "doubts": ["This is one patch of 1.2 nm² of one glass, whose sites differ from each other and from other patches'.", "Some of these results are doubtful; see the notes after them."], "reactions": [{"sort": "leaving with a proton of the face's", "equation": "C₁₀H₂₃OSi* + H* → C₁₀H₂₄OSi", "reacting_bonds": {"where_the_path's_search_began": "with the proton of an OH bonded to two Hf, for the first molecule that was tried", "bonds_to_form": ["H100–O101"], "bonds_to_break": ["O70–H100"], "bonds_free_to_break_or_stay": ["O101–Hf55"]}, "outcome": "One saddle was found on the path.", "values": [{"quantity": "energy of the highest saddle, from the surface before it", "eV": {"HSE06-D3(BJ)": 1.17, "optB88-vdW": 1.1, "rev-vdW-DF2": 1.07, "ωB97M-V": 1.24}}, {"quantity": "reaction energy with all the products on the surface, from the surface before it", "eV": {"optB88-vdW": 0.86, "rev-vdW-DF2": 0.87, "ωB97M-V": 0.97}}, {"quantity": "reaction energy with the by-product in the gas, from the surface before it", "eV": {"r²SCAN+rVV10": 1.83, "HSE06-D3(BJ)": 1.77, "optB88-vdW": 1.97, "rev-vdW-DF2": 1.63, "ωB97M-V": 1.92}, "agreement": "The slab's 5 methods with dispersion agree on the sign, and span 0.34 eV, or 19% of r²SCAN+rVV10's value."}, {"quantity": "desorption energy of the by-product, which includes the surface's relaxation afterwards, with no barrier searched for", "eV": {"r²SCAN+rVV10": 0.87, "HSE06-D3(BJ)": 0.81, "optB88-vdW": 1.11, "rev-vdW-DF2": 0.76, "ωB97M-V": 0.95}, "agreement": "The slab's 5 methods with dispersion agree on the sign, and span 0.35 eV, or 40% of r²SCAN+rVV10's value."}], "states": [{"state": "the path's start", "is": "a minimum", "energy_eV": 0.0, "lengths_Å": {"H100–O101": 3.87, "O70–H100": 1.03, "O101–Hf55": 2.01}}, {"state": "the saddle", "is": "a saddle", "lengths_Å": {"H100–O101": 1.2, "O70–H100": 1.26, "O101–Hf55": 2.32}, "angles_deg": {"O70–H100–O101": 148, "Hf55–O101–H100": 67}, "imaginary_wavenumber_per_cm": 975, "bonded_neighbours_Å": {"Hf55": "O81 2.02, O70 2.02, O97 2.14, O51 2.18, O94 2.24, O101 2.32, O72 2.33, H100 2.16", "O70": "H100 1.26, Hf55 2.02, Hf71 2.07", "H100": "O101 1.20, O70 1.26, Hf55 2.16", "O101": "H100 1.20, Si103 1.66, Hf55 2.32"}, "bader_charges_e": {"Hf55": 2.73, "O70": -1.31, "H100": 0.61, "O101": -1.53}, "gap_eV": {"r²SCAN+rVV10": 4.27, "HSE06-D3(BJ)": 5.37}, "dipole_e_Å": 0.62}, {"state": "the path's end", "is": "a minimum", "lengths_Å": {"H100–O101": 0.98, "O70–H100": 1.88, "O101–Hf55": 2.51}, "bonded_neighbours_Å": {"Hf55": "O70 1.94, O81 2.02, O51 2.18, O97 2.19, O94 2.24, O72 2.33, O101 2.51", "O70": "Hf55 1.94, Hf71 2.02", "H100": "O101 0.98", "O101": "H100 0.98, Si103 1.69, Hf55 2.51"}, "bader_charges_e": {"Hf55": 2.71, "O70": -1.3, "H100": 0.62, "O101": -1.48}, "gap_eV": {"r²SCAN+rVV10": 4.24, "HSE06-D3(BJ)": 5.11}, "dipole_e_Å": 0.82}, {"state": "the surface after the step", "is": "a minimum", "bonded_neighbours_Å": {"Hf55": "O70 1.92, O81 2.00, O51 2.18, O97 2.20, O94 2.21, O72 2.24", "O70": "Hf55 1.92, Hf71 2.01"}, "bader_charges_e": {"Hf55": 2.69, "O70": -1.3}, "gap_eV": {"r²SCAN+rVV10": 4.22, "HSE06-D3(BJ)": 5.32}, "band_edges_from_the_vacuum_eV": {"r²SCAN+rVV10": {"highest_filled": -5.49, "lowest_empty": -1.26}, "HSE06-D3(BJ)": {"highest_filled": -6.17, "lowest_empty": -0.86}}, "dipole_e_Å": 0.59}, {"state": "the leaving gas", "is": "a molecule of SiC₁₀H₂₄O", "bonded_neighbours_Å": {"H100": "O101 0.96", "O101": "H100 0.96, Si103 1.66"}, "bader_charges_e": {"H100": 0.58, "O101": -1.43}, "homo_lumo_gap_eV": {"r²SCAN+rVV10": 6.42, "HSE06-D3(BJ)": 6.74}}], "vibrations_at_its_top": {"method": "r²SCAN+rVV10, harmonic, with imaginary wavenumbers written as negative", "moving_atoms": "C10H24HfO2Si", "zero_point_energy_less_the_reactants_eV": -0.1, "wavenumbers_per_cm": [3104, 3099, 3090, 3087, 3081, 3058, 3051, 3044, 3035, 3028, 3016, 3013, 3011, 3006, 3003, 3000, 2998, 2992, 2990, 2989, 2982, 2979, 2976, 1737, 1503, 1496, 1492, 1488, 1480, 1473, 1470, 1466, 1463, 1449, 1442, 1438, 1434, 1399, 1386, 1383, 1369, 1342, 1333, 1331, 1322, 1319, 1293, 1285, 1276, 1263, 1246, 1242, 1206, 1193, 1169, 1132, 1079, 1075, 1060, 1054, 1046, 1024, 997, 995, 931, 912, 900, 848, 840, 808, 784, 762, 740, 734, 726, 724, 683, 673, 659, 631, 510, 486, 455, 375, 364, 332, 319, 311, 291, 254, 250, 231, 223, 201, 196, 192, 186, 180, 175, 167, 159, 150, 139, 132, 116, 109, 80, 69, 66, 54, 41, 27, -4, -969]}, "positions_Å": {"the saddle": "Hf55 4.27 4.56 16.60; O70 6.09 5.42 16.42; Hf71 7.35 6.66 15.35; H100 5.83 5.64 17.64; O101 5.08 5.49 18.56; Si103 4.93 6.52 19.85; C104 4.30 8.23 19.37; H105 4.42 8.85 20.27; H106 3.23 8.29 19.13; H107 4.87 8.72 18.57; C108 6.59 6.77 20.65; H109 7.04 5.83 20.97; H110 7.28 7.26 19.97; H111 6.49 7.41 21.53; C112 2.40 0.97 28.39; C113 1.89 1.71 27.16; C114 2.94 2.63 26.55; C115 2.45 3.33 25.29; C116 3.53 4.14 24.58; C117 3.06 4.71 23.25; C118 4.15 5.41 22.45; C119 3.66 5.81 21.05; H120 1.64 0.31 28.81; H121 2.69 1.68 29.18; H122 3.28 0.37 28.15; H123 1.57 0.99 26.40; H124 1.00 2.30 27.42; H125 3.26 3.38 27.29; H126 3.83 2.04 26.31; H127 2.07 2.58 24.59; H128 1.60 3.98 25.53; H129 4.40 3.50 24.40; H130 3.88 4.95 25.23; H131 2.65 3.89 22.64; H132 2.22 5.40 23.41; H133 5.01 4.74 22.37; H134 4.50 6.30 22.99; H135 3.21 4.93 20.58; H136 2.84 6.53 21.15", "the surface after the step": "O51 3.95 2.82 15.10; Hf55 4.39 4.59 16.30; O70 6.10 5.46 16.35; Hf71 7.38 6.67 15.39; O72 5.16 2.86 17.50; O81 3.26 5.20 14.77; O94 3.35 6.40 17.02; O97 2.57 3.66 17.12"}}], "rates": {"about": "Rates are by transition-state theory, from each named method's energies on r²SCAN+rVV10's structures, with a value for each temperature. The spread is the range of the methods' logarithms. rev-vdW-DF2 and optB88-vdW are close kin, so their agreement shows little. Gases are ideal, with their translation, rigid rotation, symmetry number and spin. Calculated vibrations are r²SCAN+rVV10's harmonic ones, of the whole molecule and of the surface's light atoms that it engages. A small imaginary one counts as real, and any under 50 cm⁻¹ is raised to that. Every site is taken to cover 0.2 nm², to match the calculated one, to ignore its neighbours and to trap each molecule that strikes it while it's empty. Desorption follows from that by detailed balance. “At once” marks a constant over kT/h, about 10¹³ s⁻¹, where this theory fails and no spread is given. A reaction's rate is how fast an unreacted site is converted for good, if that were its only reaction. A layer's group that leaves as a molecule counts as lost only once it's in the gas. Tunnelling, other conformers and a weakly bound molecule's free gliding are left out, so the spread isn't the whole error. These are single steps on an ideal face, and not rates of growth.", "celsius": [150, 250, 350, 450], "reactions": [{"equation": "C₁₀H₂₃OSi* + H* → C₁₀H₂₄OSi", "vibrations": "calculated", "over_its_transition_state": {"log10_prefactor_per_second_at_250_C": 13.1, "arrhenius_activation_energy_eV_at_250_C": {"r²SCAN+rVV10": 1.08, "rev-vdW-DF2": 1.0, "optB88-vdW": 1.03, "HSE06-D3(BJ)": 1.1, "ωB97M-V": 1.17}, "log10_rate_constant_per_second": {"rev-vdW-DF2": [1.1, 3.4, 5.0, 6.1], "optB88-vdW": [0.8, 3.2, 4.8, 5.9], "HSE06-D3(BJ)": [0.0, 2.5, 4.2, 5.5], "ωB97M-V": [-0.8, 1.8, 3.6, 5.0]}}, "log10_reverse_rate_constant_per_second": {"rev-vdW-DF2": [11.2, 11.5], "optB88-vdW": [10.8, 11.1, 11.3, 11.5], "HSE06-D3(BJ)": [11.3, 11.5], "ωB97M-V": [10.5, 10.8, 11.1, 11.3]}, "desorption_of_its_by_product": {"log10_rate_constant_per_second": {"r²SCAN+rVV10": [11.5, "at once", "at once", "at once"], "rev-vdW-DF2": [12.8, "at once", "at once", "at once"], "optB88-vdW": [8.7, 11.0, 12.5, "at once"], "HSE06-D3(BJ)": [12.2, "at once", "at once", "at once"], "ωB97M-V": [10.6, 12.5, "at once", "at once"], "spread": [4.1, null, null, null]}}, "log10_rate_per_site_per_second": {"r²SCAN+rVV10": [0.0], "rev-vdW-DF2": [1.1, 3.4, 5.0, 6.1], "optB88-vdW": [-1.3, 2.8, 4.7, 5.9], "HSE06-D3(BJ)": [0.0, 2.5, 4.2, 5.5], "ωB97M-V": [-1.1, 1.8, 3.6, 5.0]}}]}, "notes_on_the_results": {"doubts": ["The layer is crowded, in that its weakest molecule gains 0.8 eV less than a lone one in r²SCAN+rVV10. Any one molecule's loss can relieve that, so a fast loss may only thin the layer."]}, "run_times": ["r²SCAN+rVV10 relaxation, with the learned potential PET-MAD choosing the steps, 2 runs (168 to 204 atoms): 124 to 312 s each on 16 vCPUs (AMD EPYC).", "r²SCAN+rVV10 single point, with a search for lower electronic states, 6 runs (168 to 204 atoms): 122 to 299 s each on 16 vCPUs (AMD EPYC, Intel Xeon).", "search for the step's paths with the learned potential PET-MAD and D3(BJ) (204 atoms): 3,798 s on 32 vCPUs (AMD EPYC 9755).", "r²SCAN+rVV10 search for saddles and their ends in the DFT code, with the learned potential PET-MAD choosing the steps (204 atoms): 1,185 s on 16 vCPUs (Intel Xeon).", "r²SCAN+rVV10 relaxation of a molecule in the DFT code, with the learned potential PET-MAD choosing the steps (36 atoms): 58 s on 16 vCPUs (AMD EPYC).", "r²SCAN+rVV10 single point of a molecule in the DFT code, with a search for lower electronic states (36 atoms): 71 s on 16 vCPUs (Intel Xeon).", "rev-vdW-DF2 single point of a molecule in the DFT code, with a search for lower electronic states (36 atoms): 45 s on 16 vCPUs (AMD EPYC).", "optB88-vdW single point of a molecule in the DFT code, with a search for lower electronic states (36 atoms): 37 s on 16 vCPUs (AMD EPYC).", "HSE06-D3(BJ) single point of a molecule in the DFT code, with a search for lower electronic states (36 atoms): 64 s on 16 vCPUs (AMD EPYC).", "ωB97M-V single point of a molecule in the DFT code, with a search for lower electronic states (36 atoms): 127 s on 16 vCPUs (AMD EPYC).", "rev-vdW-DF2 single point, with a search for lower electronic states (204 atoms): 73 s on 16 vCPUs (AMD EPYC).", "optB88-vdW single point, with a search for lower electronic states (204 atoms): 84 s on 16 vCPUs (AMD EPYC).", "HSE06-D3(BJ) single point, with a search for lower electronic states (204 atoms): 908 s on 16 vCPUs (Intel Xeon).", "ωB97M-V single point, with a search for lower electronic states (204 atoms): 2,191 s on 16 vCPUs (AMD EPYC).", "rev-vdW-DF2 single points on 3 structures in the DFT code, with a search for lower electronic states (204 atoms): 332 s on 16 vCPUs (Intel Xeon).", "optB88-vdW single points on 3 structures in the DFT code, with a search for lower electronic states (204 atoms): 234 s on 16 vCPUs (AMD EPYC).", "HSE06-D3(BJ) single points on 3 structures in the DFT code, with a search for lower electronic states (204 atoms): 3,504 s on 16 vCPUs (Intel Xeon).", "a run of the DFT code that needed more memory (168 atoms): 982 s on 16 vCPUs (AMD EPYC).", "ωB97M-V single points on 3 structures in the DFT code, with a search for lower electronic states (204 atoms): 4,813 s on 32 vCPUs (Intel Xeon).", "r²SCAN+rVV10 force constants by finite differences in the DFT code, 14 runs (36 to 204 atoms): 197 to 3,201 s each on 16 vCPUs (AMD EPYC, Intel Xeon)."]}